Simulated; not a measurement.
{"material": "amorphous Ge₂₇Sb₁₉Se₅₄", "family": "infrared chalcogenide glasses", "design": {"base": "Se", "second": "Ge", "second_percent": 27, "third": "Sb", "third_percent": 19, "fourth": null, "fourth_percent": 0}, "nominal_atomic_percent": {"Ge": 27.0, "Sb": 19.0, "Se": 54.0}, "method": "One cell of this glass, which learned potentials quenched from the melt and DFT then relaxed. One cell's values scatter about the glass's. The melts were cooled under a load, which was chosen to bring six trial glasses near their measured densities. So fast a quench leaves more disorder than a real glass has, and the composition may really crystallise or unmix. VASP then calculated the cells in r²SCAN+rVV10 at one k-point, without spin. A cell counts as relaxed if no force is over 0.15 eV/Å. A learned potential proposes how the ions follow a strain or a field, and directions in which it slides are pinned. That can leave one cell's modulus a fifth too high. The moduli are Voigt's averages, an upper bound. Neighbours are counted within 0.4 Å of the sum of their covalent radii but not across four-membered rings, and their means are over the atoms. The mean bond length averages each kind of bond's median. The formation energy is from the elements' crystals and molecules, whose runs had their own cutoff and k-meshes, with no correction. The electrons' responses are plain r²SCAN's. The spectrum is of independent electrons on a finer mesh, with the empty bands raised by HSE06's shift. Tauc's line is fitted where α is 100,000 to 400,000 per cm. The index is at 1550 nm, from that spectrum alone. The index leaves out the defects' absorption, below the Tauc gap or under 0.25 eV in r²SCAN. A nearly gapless cell's index can be a fifth from the others'.", "check_against_measurements": {"summary": "Against measurements on chalcogenide films and glasses, this method's mean error, and its root-mean-square error in a change, were: density 3% low and 4% (32 cases, and 1 with no value); Young's modulus 14% low and 20% (32 cases); index 7% high and 11% (18 cases); dielectric constant κ 4% high and 24% (8 cases, and 2 with no value); Tauc gap 22% low and 29% (27 cases). Over amorphous materials of all sorts, they were 1% high and 2% for 50 bond lengths, and 1% high and 13% for 53 coordination numbers. Between like materials the Tauc gap did no better than predicting no change. There were too few cases to judge dielectric constant κ. No formation energy or thermal conductivity was compared.", "properties": {"density": {"bar": "met", "least_change_taken_as_resolved": "10%"}, "Young's modulus": {"bar": "missed, with an error in a change of 20%, against a bar of 13% and 44% for predicting no change", "least_change_taken_as_resolved": "22%"}, "refractive index": {"bar": "missed, with an error in a change of 11%, against a bar of 3.5% and 22% for predicting no change", "least_change_taken_as_resolved": "13%"}, "mean bond length": {"bar": "missed, with an error in a change of 2.7% among films, against a bar of 2% and 22% for predicting no change", "least_change_taken_as_resolved": "4%"}, "mean coordination number": {"bar": "missed, with an error in a change of 13% (15% among films), against a bar of 10% and 69% for predicting no change", "least_change_taken_as_resolved": "17%"}}, "failed": {"Tauc gap, between like materials": "an error in a change of 29%, against a bar of 9% and 24% for predicting no change"}}, "atoms_in_the_cell": {"Ge": 28, "Sb": 20, "Se": 56}, "density_g_per_cm3": 4.819, "youngs_modulus_gpa": 21.148, "mean_coordination": 2.75, "mean_bond_length_angstrom": 2.518, "formation_energy_ev_per_atom": -0.146, "bulk_modulus_gpa": 16.863, "shear_modulus_gpa": 8.19, "failures": [], "structure_from_the_learned_potential": {"cubic_cell_side_angstrom": 14.441, "positions_angstrom": {"Ge": [[3.716, 11.573, 9.813], [3.863, 13.921, 8.954], [2.251, 0.241, 1.849], [10.255, 12.844, 1.405], [12.651, 13.104, 0.725], [5.501, 2.305, 2.767], [0.02, 0.186, 8.987], [9.778, 7.745, 8.5], [7.959, 10.798, 3.444], [13.898, 11.496, 9.318], [6.909, 5.188, 7.669], [2.073, 9.335, 0.616], [4.7, 1.049, 10.662], [9.679, 3.889, 6.005], [9.194, 3.005, 2.219], [2.901, 5.231, 2.724], [10.449, 4.388, 9.506], [10.845, 3.449, 12.341], [12.663, 10.493, 0.51], [1.732, 10.666, 8.595], [0.002, 14.37, 4.3], [8.172, 8.954, 6.74], [10.373, 10.975, 8.585], [1.939, 14.188, 7.468], [0.311, 8.561, 12.175], [9.394, 10.908, 0.084], [13.243, 8.694, 2.098], [0.604, 2.171, 1.699]], "Sb": [[1.844, 1.518, 5.443], [1.301, 5.053, 13.638], [3.917, 4.433, 10.442], [5.764, 5.562, 1.406], [5.399, 7.622, 4.271], [9.417, 14.009, 12.556], [7.327, 12.488, 9.244], [5.581, 11.001, 13.826], [0.036, 2.384, 13.502], [0.486, 4.037, 8.401], [6.265, 2.583, 7.344], [5.374, 13.874, 0.022], [1.15, 8.435, 5.462], [12.62, 7.736, 8.754], [3.998, 10.112, 3.999], [2.896, 8.516, 11.381], [5.47, 8.939, 6.894], [11.767, 7.258, 4.716], [12.223, 0.396, 7.536], [8.988, 6.04, 14.116]], "Se": [[12.904, 13.146, 5.674], [1.132, 8.017, 2.312], [11.508, 4.626, 7.429], [5.987, 11.693, 4.444], [8.619, 3.728, 13.062], [4.322, 0.22, 3.094], [13.026, 9.494, 10.786], [5.215, 6.75, 8.272], [3.041, 6.544, 5.005], [13.139, 1.241, 2.796], [8.818, 2.006, 7.172], [3.365, 2.439, 12.03], [13.799, 6.846, 13.562], [8.326, 5.513, 2.192], [0.395, 13.185, 10.835], [7.524, 9.861, 1.271], [11.709, 5.432, 11.222], [2.783, 14.044, 14.057], [8.768, 0.072, 0.563], [14.372, 2.264, 10.156], [11.996, 9.776, 7.267], [10.946, 13.092, 9.361], [9.379, 9.497, 10.152], [12.036, 6.653, 2.209], [14.083, 2.578, 6.379], [6.402, 2.571, 9.942], [9.611, 12.454, 3.674], [10.877, 3.573, 4.059], [0.366, 10.527, 13.684], [3.166, 11.14, 12.115], [1.561, 5.565, 11.064], [3.392, 7.795, 13.818], [8.426, 5.756, 9.581], [11.817, 13.157, 12.821], [6.554, 6.676, 13.555], [12.02, 2.854, 14.266], [6.061, 13.985, 11.887], [1.186, 12.809, 2.935], [10.33, 2.176, 10.354], [7.582, 1.846, 3.735], [3.033, 3.477, 8.152], [5.497, 3.098, 0.532], [10.931, 9.259, 13.817], [8.229, 11.586, 12.562], [8.646, 8.707, 4.384], [8.616, 11.4, 6.991], [4.574, 3.956, 4.148], [8.123, 5.686, 5.691], [2.041, 11.938, 6.565], [1.786, 8.33, 8.044], [0.766, 4.092, 3.107], [5.853, 10.446, 9.782], [14.087, 6.342, 5.6], [3.63, 10.951, 1.433], [12.686, 9.637, 4.214], [5.784, 13.726, 7.554]]}}, "structure_relaxed_by_dft": {"cubic_cell_side_angstrom": 14.524, "positions_angstrom": {"Ge": [[3.656, 11.598, 9.923], [3.832, 13.968, 9.08], [2.305, 0.324, 1.832], [10.191, 12.911, 1.46], [12.608, 13.12, 0.887], [5.623, 2.427, 2.691], [0.016, 0.105, 9.043], [9.894, 7.735, 8.461], [7.873, 10.927, 3.485], [13.939, 11.441, 9.249], [6.962, 5.28, 7.748], [2.133, 9.145, 0.316], [4.635, 1.066, 10.765], [9.714, 3.906, 6.105], [9.353, 2.964, 2.301], [3.039, 5.314, 2.702], [10.398, 4.378, 9.605], [10.987, 3.404, 12.416], [12.646, 10.487, 0.54], [1.72, 10.642, 8.63], [0.047, 0.006, 4.341], [8.179, 9.092, 6.825], [10.404, 11.026, 8.608], [1.938, 14.254, 7.544], [0.321, 8.869, 12.42], [9.321, 10.987, 0.112], [13.415, 8.604, 1.983], [0.709, 2.277, 1.754]], "Sb": [[1.853, 1.588, 5.586], [1.287, 5.317, 13.796], [3.84, 4.511, 10.493], [5.983, 5.75, 1.199], [5.557, 7.69, 4.238], [9.422, 14.109, 12.698], [7.288, 12.499, 9.239], [5.493, 11.057, 13.94], [0.123, 2.573, 13.652], [0.324, 4.011, 8.559], [6.243, 2.69, 7.368], [5.355, 13.975, 14.51], [1.208, 8.409, 5.377], [12.715, 7.798, 8.886], [4.049, 10.107, 3.919], [2.895, 8.432, 11.553], [5.466, 9.076, 6.811], [11.954, 7.128, 4.663], [12.302, 0.347, 7.595], [9.418, 5.921, 14.345]], "Se": [[12.973, 13.278, 5.604], [1.218, 8.004, 2.317], [11.495, 4.683, 7.547], [5.917, 11.795, 4.501], [8.808, 3.614, 13.302], [4.37, 0.377, 3.061], [13.105, 9.558, 10.819], [5.22, 6.832, 8.179], [3.159, 6.579, 4.95], [13.295, 1.308, 2.775], [8.78, 2.048, 7.277], [3.308, 2.511, 12.095], [13.816, 7.023, 13.628], [8.451, 5.473, 2.252], [0.35, 13.117, 10.837], [7.424, 10.01, 1.304], [11.704, 5.434, 11.29], [2.754, 14.121, 14.128], [8.713, 0.081, 0.605], [14.507, 2.146, 10.291], [11.929, 9.699, 7.271], [11.074, 13.126, 9.428], [9.366, 9.532, 10.125], [12.259, 6.505, 2.157], [14.101, 2.572, 6.466], [6.276, 2.639, 9.983], [9.568, 12.545, 3.728], [10.97, 3.461, 4.216], [14.461, 10.936, 13.556], [3.142, 11.144, 12.244], [1.496, 5.672, 11.197], [3.854, 7.549, 13.777], [8.35, 5.632, 9.745], [11.854, 13.363, 13.054], [7.098, 6.841, 13.623], [12.168, 2.899, 14.381], [6.048, 14.106, 11.96], [1.281, 12.992, 2.985], [10.45, 2.139, 10.423], [7.65, 1.8, 3.7], [2.907, 3.642, 8.181], [5.615, 3.193, 0.447], [10.815, 9.278, 14.018], [8.25, 11.691, 12.631], [8.587, 8.872, 4.405], [8.581, 11.575, 7.03], [4.8, 4.09, 4.112], [8.207, 5.725, 5.769], [2.053, 12.016, 6.635], [2.104, 8.382, 7.923], [0.951, 4.095, 3.255], [5.79, 10.463, 9.766], [14.263, 6.299, 5.66], [3.63, 10.866, 1.38], [12.748, 9.535, 4.113], [5.727, 13.811, 7.618]]}}, "run_times": ["melt and quench on a learned NEP in LAMMPS, and an anneal on PET-MAD-S 1.6, 6 runs (96 to 104 atoms): 1,115 to 1,565 s each on 4 vCPUs (AMD EPYC).", "r²SCAN+rVV10 relaxation in VASP, 6 runs (96 to 104 atoms): 1,011 to 1,736 s each on 16 vCPUs (AMD EPYC).", "r²SCAN response to a field in VASP, with no result: 6,461 s on 16 vCPUs (AMD EPYC).", "r²SCAN+rVV10 elastic constants in VASP, 6 runs (96 to 104 atoms): 930 to 2,660 s each on 16 vCPUs (AMD EPYC).", "HSE06 levels in VASP, 4 runs (96 to 104 atoms): 178 to 525 s each on 16 vCPUs (AMD EPYC).", "r²SCAN optical spectrum in VASP, 4 runs (96 to 104 atoms): 549 to 644 s each on 16 vCPUs (AMD EPYC).", "r²SCAN response to a field in VASP, 3 runs (96 to 104 atoms): 2,567 to 5,834 s each on 16 vCPUs (AMD EPYC).", "r²SCAN+rVV10 force constants in VASP, 3 runs (96 to 104 atoms): 473 to 909 s each on 16 vCPUs (AMD EPYC, Intel Xeon)."]}